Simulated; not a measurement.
{"formula": "Fr3Cu2Br7", "space_group": "I4/mmm", "property": "plasma frequency and Fermi velocity", "method": {"name": "r²SCAN+rVV10", "program": "The DFT code and BoltzTraP2 26.3.1", "known_error": "In our tests on 28 metals, its plasma frequencies missed the measured ones by 13% in the median and were mostly too high, most of all in the magnets Fe and FeSn, at 1.7 and 2.6 times the measured."}, "notes": ["BoltzTraP2 interpolated the bands from 157 irreducible k-points. The sums over the Fermi surface are at 300 K, without spin–orbit coupling. The plasma frequency is Drude's, unscreened. All electrons are taken to have one mean free path λ, which isn't calculated. Correlations that make electrons heavier are left out.", "The remaining notes are on the crystal's structure and ground state.", "Nearly all the compounds of Fr from which the hull is built are copies of like elements' compounds, so a missing competing phase is likelier than usual.", "r²SCAN binds monovalent Cu in halides too weakly against divalent Cu and the metal, by 0.3 to 0.5 eV for each Cu atom in our tests against measurement. So it makes the real CuCl, CuBr and CuI unstable, and halides with less Cu too stable."], "caution": "Some of these results are doubtful; see the notes after them.", "values": {"plasma_frequency_eV": 2.02, "rms_fermi_velocity_1e5_m_per_s": 4.59, "resistivity_times_mean_free_path_1e-16_ohm_m2": 56.0, "lowest_plasma_frequency_eV": 0.18, "highest_plasma_frequency_eV": 2.47, "resistivity_times_mean_free_path_along_best_axis_1e-16_ohm_m2": 37.5, "resistivity_times_mean_free_path_along_worst_axis_1e-16_ohm_m2": null}, "structure": {"cell": {"a": 5.269, "c": 27.714}, "sites": [["Fr", "2a", 0, 0, 0], ["Fr", "4e", 0, 0, 0.1832], ["Cu", "4e", 0, 0, 0.4075], ["Br", "2b", 0, 0, 0.5], ["Br", "4e", 0, 0, 0.3166], ["Br", "8g", 0, 0.5, 0.0914]], "relaxed_in": "r²SCAN+rVV10", "starting_structure": "a guess, made by putting other elements into another crystal's structure, with its cell estimated from like compounds, by learned potentials and a fit to DFT's volumes"}, "ground_state": {"method": "r²SCAN+rVV10", "program": "dft", "energy_above_hull_meV_per_atom": 32, "magnetic_order": "none"}, "notes_on_the_results": {"notes": ["The plasma frequency is 2.47 eV in the ab plane and 0.18 along c, with a root mean square of 2.02. On their own k-mesh, these sums have 0.24 states per eV and atom at the Fermi level.", "The resistivity times λ is 37.5 × 10⁻¹⁶ Ω m² in the ab plane and 6600 along c, with a harmonic mean of 56.0. A product of over 999 isn't given as a value, since it is only rough, and the k-mesh's noise can make it far too low.", "A plasma frequency under 0.2 eV may be mostly the k-mesh's noise.", "The remaining notes are on the crystal's structure and ground state.", "By the formula's charges, there are holes on its Cu or its anions, which r²SCAN+rVV10 may spread too far. So the real crystal may have moments or a gap, as most other salts with such holes do in our calculations."]}, "run_times": {"this_property": ["r²SCAN+rVV10 single point with band energies, 5 runs (12 atoms, 128 k-points): from 16 s (bands at 157 k-points) to 68 s (bands at 320 k-points) on 16 vCPUs, summing to 2.7 min.", "BoltzTraP2, band interpolation and Boltzmann transport, 3 runs (12 atoms, 4 bands): from 3 s (30 irreducible k-points) to 3 s (157 irreducible k-points) on 4 vCPUs (Intel Xeon), summing to 9 s.", "Together these used 44 vCPU-minutes."]}}